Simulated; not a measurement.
{"formula": "Zr5AlPb3", "space_group": "P6_3/mcm", "property": "plasma frequency and Fermi velocity", "method": {"name": "r²SCAN", "program": "The DFT code and BoltzTraP2 26.3.1", "known_error": "In our tests on 28 metals, its plasma frequencies missed the measured ones by 13% in the median and were mostly too high, most of all in the magnets Fe and FeSn, at 1.7 and 2.6 times the measured."}, "notes": ["BoltzTraP2 interpolated the bands from 768 irreducible k-points. The sums over the Fermi surface are at 300 K, without spin–orbit coupling. The plasma frequency is Drude's, unscreened. All electrons are taken to have one mean free path λ, which isn't calculated. Correlations that make electrons heavier are left out."], "structure": {"cell": {"a": 8.824, "c": 5.945}, "sites": [["Zr", "4d", "1/3", "2/3", 0], ["Zr", "6g", 0.2664, 0, 0.25], ["Al", "2b", 0, 0, 0], ["Pb", "6g", 0.6137, 0, 0.25]], "relaxed_in": "r²SCAN", "starting_structure": "a calculated one from the Materials Project"}, "values": {"plasma_frequency_eV": 2.58, "rms_fermi_velocity_1e5_m_per_s": 2.93, "resistivity_times_mean_free_path_1e-16_ohm_m2": 24.3, "lowest_plasma_frequency_eV": 1.86, "highest_plasma_frequency_eV": 3.6, "resistivity_times_mean_free_path_along_best_axis_1e-16_ohm_m2": 13.8, "resistivity_times_mean_free_path_along_worst_axis_1e-16_ohm_m2": 39.1}, "ground_state": {"method": "r²SCAN", "program": "dft", "energy_above_hull_meV_per_atom": 0, "magnetic_order": "none"}, "notes_on_the_results": {"notes": ["The plasma frequency is 1.86 eV in the ab plane and 3.60 along c, with a root mean square of 2.58. On their own k-mesh, these sums have 0.66 states per eV and atom at the Fermi level.", "The resistivity times λ is 39.1 × 10⁻¹⁶ Ω m² in the ab plane and 13.8 along c, with a harmonic mean of 24.3."]}, "run_times": {"this_property": ["r²SCAN single point with band energies, 9 runs (18 atoms, 175 k-points): from 13 s (bands at 30 k-points) to 70 s (bands at 768 k-points) on 16 vCPUs (AMD EPYC), summing to 5.8 min.", "BoltzTraP2, band interpolation and Boltzmann transport, 5 runs (18 atoms): from 2 s (8 bands, 30 irreducible k-points) to 7 s (9 bands, 768 irreducible k-points) on 4 vCPUs (Intel Xeon), summing to 20 s.", "Together these used 94 vCPU-minutes."]}}